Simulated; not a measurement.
{"formula": "SrLaPd4Ge4", "space_group": "P4/mmm", "property": "relaxed structure and formation energy", "method": {"name": "r²SCAN", "program": "dft", "known_error": "On alloys and other crystals with few anions or none in our tests, it missed measured formation enthalpies by 0.05 eV per atom and volumes by 1.5% on average. Its competing phases and elements may have used any of our builds. Put on one zero, their energies agreed within 0.13 meV per atom in nine of ten, but about one magnetic run in fifty ended in another state."}, "notes": ["A learned potential took the relaxation's first steps, and DFT finished it. No distortion of lower symmetry was looked for, except any that an order of spins or orbitals brings, so the crystal may be unstable against one.", "The hull is built from a list of measured and predicted phases of these elements, in the same method. Most of those were relaxed by a learned potential and then loosely by DFT, which in a few left the potential's cell as it was.", "In our tests the cohesive energies of 22 transition metals missed by 0.4 eV per atom on average, and a compound carries its elements' errors in proportion.", "The states at the Fermi level are averaged over about 0.1 eV.", "A label such as Ge1 counts that element's sites, in the structure's order.", "Our list of phases has no other structure of this formula, so none was compared."], "values": {"formation_energy_eV_per_atom": -0.804, "energy_above_hull_meV_per_atom": 4, "cohesive_energy_eV_per_atom": 4.57, "band_gap_eV": 0.0, "states_at_fermi_level_per_eV_per_atom": 0.5, "unenhanced_sommerfeld_coefficient_mJ_per_K2_per_mol_of_atoms": 1.18, "density_g_per_cm3": 7.96, "volume_Å3_per_atom": 19.67, "magnetic_order": "none", "dimensions_of_bonding": 3, "is_polar": false, "nearest_neighbours_Å": {"Ge–Ge": 2.53, "Pd–Ge": 2.53, "La–Ge": 3.35, "Sr–Ge": 3.37}, "neighbours": {"Sr": "8 Ge at 3.37 Å and 8 Pd at 3.38 Å [2 more Ge at 3.84 Å]", "La": "8 Ge at 3.35 Å and 8 Pd at 3.36 Å [2 more Ge at 3.80 Å]", "Pd": "4 Ge (2 at 2.53 and 2 at 2.54 Å), 4 Pd at 3.10 Å, 2 La at 3.36 Å and 2 Sr at 3.38 Å", "Ge1": "1 Ge at 2.53 Å, 4 Pd at 2.54 Å and 4 La at 3.35 Å", "Ge2": "4 Pd at 2.53 Å, 1 Ge at 2.63 Å and 4 Sr at 3.37 Å"}, "lowest_mixture_of_other_formulas": [{"formula": "LaPd2Ge2", "space_group": "I4/mmm", "share_of_atoms": 0.5, "formation_energy_eV_per_atom": -0.886, "structure_is_from": "the Materials Project"}, {"formula": "SrPd2Ge2", "space_group": "I4/mmm", "share_of_atoms": 0.5, "formation_energy_eV_per_atom": -0.731, "structure_is_from": "the Materials Project"}], "energy_above_that_mixture_meV_per_atom": 4}, "structure": {"cell": {"a": 4.386, "c": 10.223}, "sites": [["Sr", "1a", 0, 0, 0], ["La", "1d", 0.5, 0.5, 0.5], ["Pd", "4i", 0, 0.5, 0.2511], ["Ge", "2g", 0, 0, 0.3761], ["Ge", "2h", 0.5, 0.5, 0.1286]], "relaxed_in": "r²SCAN", "before_relaxation": {"source": "a calculated one, made by putting other elements into a structure from the Materials Project or the Crystallography Open Database and relaxing it with the learned potential PET-OMat", "space_group": "P4/mmm", "cell": {"a": 4.413, "c": 10.354}, "sites": [["Sr", "1a", 0, 0, 0], ["La", "1d", 0.5, 0.5, 0.5], ["Pd", "4i", 0, 0.5, 0.2531], ["Ge", "2g", 0, 0, 0.3766], ["Ge", "2h", 0.5, 0.5, 0.1291]]}}, "notes_on_the_results": {"notes": ["The formation energy is relative to fcc Sr (ferromagnetic in r²SCAN, unlike the real metal; the moments lower that metal by about 8 meV per Sr atom), double hcp La, fcc Pd (ferromagnetic in r²SCAN, unlike the real metal; the moments lower that metal by about 10 meV per Pd atom) and diamond Ge.", "No lower state came from starting with parallel spins."]}, "run_times": {"relaxation_and_ground_state": ["The learned potential PET-MAD, first guess at the structure, which DFT may not use (10 atoms): 14 s on 4 vCPUs (AMD EPYC).", "r²SCAN single point, 5 runs (10 atoms): from 10 s (192 k-points, light settings) to 20 s (432 k-points) on 4 vCPUs (AMD EPYC), summing to 78 s.", "r²SCAN relaxation (10 atoms, 196 k-points, 5 steps): 26 s on 4 vCPUs (AMD EPYC).", "r²SCAN relaxation (10 atoms, 432 k-points, 4 steps): 11 s on 16 vCPUs (AMD EPYC).", "r²SCAN single point with band energies (10 atoms, 256 k-points, bands at 115 k-points): 9 s on 16 vCPUs (AMD EPYC).", "Together these used 13 vCPU-minutes."]}}